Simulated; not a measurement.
{"formula": "MnN2S2", "space_group": "P-1", "property": "dielectric response", "method": {"name": "r²SCAN+rVV10 finite displacements for the vibrations and the Born charges, by forces and Berry phases, and PBEsol+U (U = 3.9 eV on Mn) perturbation theory for the electronic permittivity, at 0 K, in its magnetic order", "program": "dft", "known_error": "In our tests on magnetic insulators, nearly all with a U, PBEsol's electronic permittivity on its own structures was typically 17% above the measured one (17 crystals, whose mean errors ran from 5 to 40%), and in CrN, where it stood in as it does here, both permittivities were about 35% above those of one measured film, but no tested crystal was made of layers or chains."}, "notes": ["The indices and the reflectance, at normal incidence, hold well below the gap and above the vibrations, and the polarisability is by Clausius and Mossotti's relation. A single permittivity is a mean over directions, and the single index and the reflectance follow from the mean electronic permittivity. The principal indices are listed lowest first, and the birefringence is their spread.", "Tensors have x along a and y in the plane of a and b, and a Born tensor is that of the atom at its site's listed position, with a row for each direction of the field. An element's sites are numbered in the structure's order.", "The listed frequencies are harmonic, at Γ and transverse, with each degenerate set given once. Stability away from Γ wasn't calculated.", "The remaining notes are on the crystal's structure and ground state.", "The crystal's structure is within 0.1 Å of space group C2/m.", "Without a U, the gap in r²SCAN+rVV10 of a compound with moments on an open d shell can be several times too narrow.", "r²SCAN+rVV10 can choose the wrong magnetic order, or give one to a crystal that really has none."], "caution": "Some of these results are doubtful; see the notes after them.", "structure": {"cell": {"a": 3.358, "b": 5.767, "c": 9.61, "alpha": 88.12, "beta": 85.89, "gamma": 89.88}, "sites": [["Mn", "2i", 0.25, 0.246, 0.0006], ["N", "2i", 0.1961, 0.2359, 0.4501], ["N", "2i", 0.3038, 0.2654, 0.5528], ["S", "2i", 0.2226, 0.5771, 0.135], ["S", "2i", 0.2782, 0.9231, 0.8601]], "relaxed_in": "r²SCAN+rVV10", "starting_structure": "a calculated one from the Alexandria database"}, "values": {"static_permittivity": 12.7, "electronic_permittivity": 9.39, "ionic_permittivity": 3.31, "refractive_index": 3.07, "principal_refractive_indices": [1.762, 3.537, 3.546], "birefringence": 1.784, "reflectance_below_the_gap": 0.258, "electronic_polarisability_Å3_per_formula_unit": 16.3, "static_permittivity_tensor": [[18.6, 0, 0.04], [0, 16.4, -0.12], [0.04, -0.12, 3.12]], "electronic_permittivity_tensor": [[12.6, 0, 0.03], [0, 12.5, -0.06], [0.03, -0.06, 3.11]], "born_charges_e": [{"site": "Mn", "mean": 3.31, "tensor": [[5.16, 0.01, 0.01], [0.01, 4.52, -0.24], [0, -0.06, 0.25]]}, {"site": "N1", "mean": -0.01, "tensor": [[-0.02, -0.01, -0.01], [0, -0.01, 0], [-0.01, -0.01, -0.01]]}, {"site": "N2", "mean": -0.01, "tensor": [[-0.02, -0.01, -0.01], [-0.01, -0.02, -0.01], [-0.01, 0, 0]]}, {"site": "S1", "mean": -1.53, "tensor": [[-2.45, 0, 0], [0, -2.01, 0.08], [0.01, 0.03, -0.11]]}, {"site": "S2", "mean": -1.75, "tensor": [[-2.66, 0, 0], [0, -2.48, 0.17], [0.01, 0.04, -0.13]]}], "infrared_active_frequencies_cm-1": [43, 44, 77, 88, 104, 256, 271, 282, 308, 317, 395, 2401], "permittivity_that_each_adds": [0.02, 0.02, 0.0, 0.0, 0.0, 0.0, 0.0, 1.98, 1.22, 0.07, 0.0, 0.0], "other_optical_frequencies_cm-1": [62, 70, 85, 109, 137, 145, 151, 199, 258, 264, 265, 323, 325, 364, 2402], "highest_polar_longitudinal_frequency_cm-1": 2401}, "ground_state": {"method": "r²SCAN+rVV10", "program": "dft", "energy_above_hull_meV_per_atom": 17, "magnetic_order": "antiferromagnetic"}, "notes_on_the_results": {"notes": ["Perturbation theory here doesn't take r²SCAN with spin, so the electronic permittivity is PBEsol+U's, on the same structure. HSE06 gave no electronic permittivity. The response to a field didn't converge with the k-points of our usual mesh, and no finer one was run. So PBEsol stood in for HSE06, with a U of 3.9 eV on Mn. In our tests PBEsol+U's value was 8 to 34% above HSE06's in seven magnets, and 81% in one with a narrow gap, so it doesn't compare well with another crystal's in HSE06.", "Light that passes straight through the layers has indices of 3.536 and 3.545, which differ by 0.009.", "For a field straight across the layers the static permittivity is 3.12. Of the 3.31 that the ions add to the mean permittivity, 1.98 comes from the vibration at 282 cm⁻¹ (kinetic energy 53% Mn and 47% S) and 1.22 from that at 308 cm⁻¹ (51% S and 49% Mn). The polar vibrations' mean frequency, weighted by what each adds and taken over inverse squares, is 292 cm⁻¹. That leaves out those under 282 cm⁻¹, which together add only 0.05.", "The lowest optical vibration's kinetic energy is 81% N, and the highest one's 100% N.", "With so narrow a gap the electronic permittivity can be far off.", "The structure's symmetry forbids piezoelectricity.", "For comparison, the crystal was relaxed again and calculated wholly in PBEsol, with a U of 3.9 eV on Mn, without dispersion forces. Its volume there is 47.0% larger, and its space group is P2_1/m. Its gap on the k-mesh is then 0.28 eV. That gives a mean electronic permittivity of 6.96 and no firm static one, with the lowest vibration at 12i cm⁻¹. That relaxation, and any run in PBEsol with phonons or Berry phases, count in this record's times, but not in its values.", "A separate calculation in HSE06, on the structure that is given, and free to go on to a finer k-mesh, gave a mean electronic permittivity of 7.95.", "The remaining notes are on the crystal's structure and ground state.", "The crystal's relaxation began in space group C2/m with 5 atoms in the primitive cell, and didn't keep that symmetry.", "A non-collinear magnetic order, of which none was calculated, is likely to be lower."]}, "run_times": {"this_property": ["r²SCAN+rVV10 finite-difference Γ-point phonons with their ground state (20 atoms, 108 k-points, spin-polarised): 20 min on 16 vCPUs (Intel Xeon).", "r²SCAN+rVV10 single point with Berry-phase polarisation, 31 runs (20 atoms, 176 k-points, spin-polarised): 12 s to 2.1 min each on 16 vCPUs, summing to 31 min.", "HSE06 single point (20 atoms, 24 k-points, spin-polarised): 28 s on 16 vCPUs (AMD EPYC).", "HSE06 DFPT permittivity and Born charges with their ground state (20 atoms, 24 k-points, spin-polarised): 47 min on 32 vCPUs (Intel Xeon).", "PBEsol+U single point, 18 runs (20 atoms, spin-polarised): from 9 s (20 k-points, light settings) to 22 s (24 k-points) on 4 vCPUs, summing to 4.5 min.", "PBEsol+U single point, 2 runs (20 atoms, spin-polarised): 8 s (108 k-points) and 21 s (96 k-points) on 16 vCPUs (AMD EPYC).", "PBEsol+U search for the lowest filling of the orbitals, 3 runs (20 atoms, spin-polarised, light settings): from 17 s (6 k-points) to 29 s (12 k-points) on 4 vCPUs, summing to 66 s.", "PBEsol+U single point with band energies, 5 runs (20 atoms, spin-polarised): from 25 s (108 k-points, bands at 22 k-points) to 40 s (108 k-points, bands at 193 k-points) on 16 vCPUs, summing to 2.7 min.", "PBEsol+U DFPT permittivity and Born charges with their ground state (20 atoms, 108 k-points, further k-points of its own for the field's response, spin-polarised): 6.5 min on 16 vCPUs (Intel Xeon).", "PBEsol+U relaxation, 3 runs (20 atoms, spin-polarised): from 13 s (72 k-points, 2 steps) to 99 s (60 k-points, 24 steps) on 16 vCPUs (AMD EPYC), summing to 2.2 min.", "PBEsol+U DFPT Γ-point phonons, permittivity and Born charges with their ground state (20 atoms, 72 k-points, further k-points of its own for the field's response, spin-polarised): 12 min on 16 vCPUs (Intel Xeon).", "PBEsol+U DFPT Γ-point phonons with their ground state (20 atoms, 320 k-points, spin-polarised): 24 min on 16 vCPUs (Intel Xeon).", "Together these used 52 vCPU-hours."]}}